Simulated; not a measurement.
{"formula": "Ca2PdSn8", "space_group": "P4/mmm", "property": "relaxed structure and formation energy", "method": {"name": "r²SCAN", "program": "dft", "known_error": "On alloys and other crystals with few anions or none in our tests, it missed measured formation enthalpies by 0.05 eV per atom and volumes by 1.5% on average. Its competing phases and elements may have used any of our builds. Put on one zero, their energies agreed within 0.13 meV per atom in nine of ten, but about one magnetic run in fifty ended in another state."}, "notes": ["A learned potential took the relaxation's first steps, and DFT finished it. No distortion of lower symmetry was looked for, except any that an order of spins or orbitals brings, so the crystal may be unstable against one.", "The values with spin–orbit coupling rest on a further run, with no atom moved. All the others leave it out.", "The hull is built from a list of measured and predicted phases of these elements, in the same method. Most of those were relaxed by a learned potential and then loosely by DFT, which in a few left the potential's cell as it was.", "In our tests the cohesive energies of 22 transition metals missed by 0.4 eV per atom on average, and a compound carries its elements' errors in proportion.", "The states at the Fermi level are averaged over about 0.1 eV.", "A label such as Sn1 counts that element's sites, in the structure's order.", "The formation energy is relative to fcc Ca, fcc Pd (ferromagnetic in r²SCAN, unlike the real metal; the moments lower that metal by about 10 meV per Pd atom) and grey Sn.", "Our list of phases has no other structure of this formula, so none was compared.", "r²SCAN puts grey tin, the reference for Sn, about 0.1 eV per atom too far below white tin, the metal (against the real difference in Mehl et al., arXiv:2010.07168). So a metal's formation energy can be about 0.1 eV too high for each Sn atom, as our fit to measured intermetallics also finds, with a wide scatter. That changes its energy above the hull only where elemental Sn is a competing phase."], "structure": {"cell": {"a": 4.757, "c": 12.482}, "sites": [["Ca", "2g", 0, 0, 0.3123], ["Pd", "1a", 0, 0, 0], ["Sn", "2e", 0, 0.5, 0.5], ["Sn", "2h", 0.5, 0.5, 0.3093], ["Sn", "4i", 0, 0.5, 0.124]], "relaxed_in": "r²SCAN", "before_relaxation": {"source": "a calculated one from the Alexandria database", "space_group": "P4/mmm", "cell": {"a": 4.745, "c": 12.796}, "sites": [["Ca", "2g", 0, 0, 0.3115], ["Pd", "1a", 0, 0, 0], ["Sn", "2e", 0, 0.5, 0.5], ["Sn", "2h", 0.5, 0.5, 0.3106], ["Sn", "4i", 0, 0.5, 0.1237]]}}, "values": {"formation_energy_eV_per_atom": -0.311, "energy_above_hull_meV_per_atom": 87, "cohesive_energy_eV_per_atom": 3.43, "band_gap_eV": 0.0, "states_at_fermi_level_per_eV_per_atom": 0.38, "unenhanced_sommerfeld_coefficient_mJ_per_K2_per_mol_of_atoms": 0.9, "density_g_per_cm3": 6.68, "volume_Å3_per_atom": 25.67, "magnetic_order": "none", "formation_energy_with_spin_orbit_eV_per_atom": -0.308, "band_gap_with_spin_orbit_eV": 0.0, "states_at_fermi_level_with_spin_orbit_per_eV_per_atom": 0.39, "dimensions_of_bonding": 3, "is_polar": false, "nearest_neighbours_Å": {"Pd–Sn": 2.84, "Sn–Sn": 3.1, "Ca–Sn": 3.34}, "neighbours": {"Ca": "12 Sn (8 at 3.34 and 4 at 3.36 Å) [cuboctahedron]", "Pd": "8 Sn at 2.84 Å [cube]", "Sn1": "4 Ca at 3.34 Å and 8 Sn at 3.36 Å [cuboctahedron]", "Sn2": "8 Sn (4 at 3.32 and 4 at 3.36 Å) and 4 Ca at 3.36 Å", "Sn3": "2 Pd at 2.84 Å, 7 Sn (1 at 3.10, 2 at 3.32 and 4 at 3.36 Å) and 2 Ca at 3.34 Å"}, "shortest_distances_of_other_pairs_Å": {"Ca–Pd": 3.9}, "lowest_mixture_of_other_formulas": [{"formula": "CaPdSn2", "space_group": "Cmcm", "share_of_atoms": 0.364, "formation_energy_eV_per_atom": -0.685, "structure_is_from": "the Materials Project"}, {"formula": "Sn", "share_of_atoms": 0.364}, {"formula": "CaSn2", "space_group": "R-3m", "share_of_atoms": 0.273, "formation_energy_eV_per_atom": -0.548, "structure_is_by_analogy": true}], "energy_above_that_mixture_meV_per_atom": 87}, "notes_on_the_results": {"notes": ["The relaxed crystal is itself among the listed phases, one from Alexandria.", "No moments survive from a start with parallel spins."]}, "run_times": {"relaxation_and_ground_state": ["The learned potential PET-MAD, first guess at the structure, which DFT may not use (11 atoms): 15 s on 4 vCPUs (AMD EPYC).", "r²SCAN single point, 4 runs (11 atoms): from 7 s (128 k-points, light settings) to 18 s (324 k-points) on 4 vCPUs (AMD EPYC), summing to 51 s.", "r²SCAN relaxation (11 atoms, 128 k-points, 5 steps): 11 s on 16 vCPUs (AMD EPYC).", "r²SCAN single point with band energies (11 atoms, 192 k-points, bands at 102 k-points): 14 s on 16 vCPUs (AMD EPYC).", "r²SCAN single point with density of states (11 atoms, 72 k-points, 576-point k-mesh for the density of states): 25 s on 4 vCPUs (AMD EPYC).", "r²SCAN+SOC single point with density of states (11 atoms, 72 k-points, 576-point k-mesh for the density of states): 24 s on 16 vCPUs (AMD EPYC).", "Together these used 19 vCPU-minutes."]}}